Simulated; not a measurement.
{"step": "AlH2(EtCp)* → AlH(EtCp)* + H*", "abbreviations": {"EtCp": "ethylcyclopentadienyl, C7H9"}, "face": "RuAl(100)", "about": "Part of a network of reactions for the thermal atomic layer deposition of RuAl on itself. The slab was cut from the crystal at rev-vdW-DF2's lattice (a = 2.993 Å), and is 8.8 Å thick, with its lowest 57% of atoms held and Al outermost. In rev-vdW-DF2 it had the lowest surface energy of 8 endings of 5 low-index faces that aren't polar, each in its smallest cell, at chemical potentials midway between those of the film's equilibria with its two neighbouring solids. In rev-vdW-DF2's tests of this slab with Cl, CO and an adatom, a finer k-mesh than the energies' moved an energy of adsorption by up to 0.02 eV (0.9%), a wider cell (where the site was the same) by 0.02 eV (0.9%), and more held layers by 0.02 eV (1.2%), where the percentages are of those energies' mean size.", "method": "Plane-wave PAW DFT in our DFT code. rev-vdW-DF2 made the structures and vibrations, from starts that learned potentials proposed, and r²SCAN+rVV10, optB88-vdW and RPBE are single points on those structures. optB88-vdW is close kin to rev-vdW-DF2, so their agreement shows little, and RPBE has no dispersion, so it binds large fragments too weakly. A star marks what is adsorbed. Each fragment is alone in its cell on a clean face, where a film that grows is crowded and rough. Energies are electronic, with no zero-point energy unless they say so. The slab is Al48Ru36, with its lowest 48 atoms held, in a cell of 1.07 nm² by 27.5 Å, with a dipole correction. Its k-mesh is 2×2 shifted for structures and 3×3 for energies, which are extrapolated from a Gaussian smearing of 0.2 eV. Each energy had a search for lower electronic states. rev-vdW-DF2's also tested for a magnet, and the other methods have spin only where it found one. Wavenumbers are with the slab held still, so by the reduced mass the stretch of a bond to one of its atoms is too low, by up to about half where that atom is much the lighter. Reactants and products are each at their lowest found, and apart, from runs that aren't among those timed here. Free molecules and solids were relaxed in rev-vdW-DF2 too, in cells and meshes of their own, and each method has one cutoff for them and the slab. Atoms count as bonded within 1.22 times the sum of their covalent radii plus 0.1 Å, and hollows of different stacking aren't told apart.", "search": "The learned potential PET-MAD began 18 scans and 40 guesses with the bonds half made, and refined the lowest, which it also tried at 24 other places. Another learned potential climbed from 32 copies of the lowest tops. DFT tried 4 of the lowest paths, and a lower one may exist. Moves between sites and conformers are taken to be faster than the step. One calculator jumped between all these structures, which is the likely cause of any warning on its trajectory's energy.", "known_errors": ["Against 15 barriers of small molecules on Ru, Rh, Ir and NiAl, derived from measurements (three are those of functionals that match molecular beams, one of them RPBE), the mean absolute error was 0.41 eV (46% of the mean size) in rev-vdW-DF2, 0.50 (55%) in r²SCAN+rVV10, 0.35 (39%) in optB88-vdW and 0.16 (18%) in RPBE. On average rev-vdW-DF2 put the 7 from the gas 0.56 eV (77%) too low, the 5 splittings on the surface 0.29 eV (31%) too low and the 3 recombinations 0.28 eV (22%) too high. In rev-vdW-DF2, 29 differences between them of over 0.2 eV (0.87 on average) were 58% off, and 86% had the right sign. So rev-vdW-DF2 missed our pass mark (0.2 eV and 25%, with differences under 50% off and 85% right in sign). RPBE met it. Trends between faces are barely tested. No measured case had a halogen, a precursor or a large ligand, or was on Mo or a silicide.", "In all 26 whole reactions that were checked against tabulated enthalpies (of metal halides, carbonyls and RuO₄), all four methods put the way from the gaseous precursor to the film too far uphill, by a mean 1.6 to 1.9 eV a molecule (47% to 57% of the mean size). Their spread doesn't show this error, and how it's shared among the steps is unknown.", "A random 162 steps were searched again on PET-MAD alone, about three times as hard and from another seed. In rev-vdW-DF2 its top was over 0.1 eV lower (about 14% of a typical barrier) in 24, and that much higher in 11. Only 10 of the lower ones were converged saddles that lead to the products, and those were at most 0.5 eV lower.", "As a test of the program alone, VASP made r²SCAN+rVV10 single points on the same structures for 1099 steps of smaller fragments without spin. Its barriers differed from our DFT code's by a mean 0.004 eV (0.6% of their mean size), and by at most 0.03."], "outcome": "The top is a saddle that was converged on DFT's forces, with a negative curvature along its mode. DFT relaxations from its two sides gave the structures before and after it. Those could stop at 0.05 eV/Å, so either may be a shelf and no true minimum.", "top_above_the_reactants_eV": {"rev-vdW-DF2": 0.97, "r²SCAN+rVV10": 1.29, "optB88-vdW": 0.92, "RPBE": 0.6, "range": "0.69 eV, 73% of their mean size (0.37 eV without RPBE)"}, "top_above_the_free_molecule_eV": {"rev-vdW-DF2": -1.66, "r²SCAN+rVV10": -1.56, "optB88-vdW": -1.74, "RPBE": -0.9, "range": "0.84 eV, 57% of their mean size (0.18 eV without RPBE)", "signs": "agree"}, "reaction_energy_eV": {"rev-vdW-DF2": 0.77, "r²SCAN+rVV10": 0.92, "optB88-vdW": 0.74, "RPBE": 0.65, "range": "0.27 eV, 35% of their mean size (0.18 eV without RPBE)", "signs": "agree"}, "rates": {"about": "By transition-state theory, at kT/h over the highest in free energy of the top and the two sides, with no tunnelling, diffusion or count of equivalent paths. Where two fragments meet, a constant is per site, and is to be multiplied by both coverages. The adsorbate's atoms vibrate harmonically on a rigid slab, with imaginary modes and those under 50 cm⁻¹ raised to that, which understates the entropy of what is loosely bound.", "°C": [200, 300, 400], "forward": {"rev-vdW-DF2_zero_point_change_to_the_top_eV": -0.05, "rev-vdW-DF2_prefactor_over_the_top_at_300_°C_per_s": "1.9e+13", "log10_rate_constant_per_s": {"rev-vdW-DF2": [3.4, 5.2, 6.4], "r²SCAN+rVV10": [0.1, 2.4, 4.1], "optB88-vdW": [3.9, 5.6, 6.8], "RPBE": [6.8, 8.1, 9.0], "range": [6.7, 5.7, 4.9], "range_without_RPBE": [3.8, 3.2, 2.7]}}, "backward": {"rev-vdW-DF2_zero_point_change_to_the_top_eV": -0.02, "rev-vdW-DF2_prefactor_over_the_top_at_300_°C_per_s": "7.4e+12", "log10_rate_constant_per_s": {"rev-vdW-DF2": [10.8, 11.2, 11.5], "r²SCAN+rVV10": [9.1, 9.8, 10.3], "optB88-vdW": [11.1, 11.4, 11.7], "RPBE": [13.0, 13.1, 13.1], "range": [3.9, 3.3, 2.8], "range_without_RPBE": [2.0, 1.6, 1.4]}}, "from_the_gas": {"about": "Of an ideal gas that is trapped at every collision, and then either leaves or takes this step, on 15 sites a nm².", "collisions_per_site_and_s_at_10_Pa": [7300.0, 6600.0, 6100.0], "log10_chance_per_collision": {"rev-vdW-DF2": [0.0, 0.0, 0.0], "r²SCAN+rVV10": [0.0, 0.0, 0.0], "optB88-vdW": [0.0, 0.0, 0.0], "RPBE": [0.0, 0.0, -0.1], "range": [0.0, 0.0, 0.1], "range_without_RPBE": [0.0, 0.0, 0.0]}}}, "in_rev-vdW-DF2": {"apart": {"AlH2(EtCp)*": "Al to 4 Al and 1 Ru; H to 1 Al (×2)", "AlH(EtCp)*": "Al to 4 Al and 1 Ru; H to 1 Al", "H*": "H to 1 Al"}, "along_the_path": {"before": {"eV_against_the_top_on_the_structures_mesh": -0.97, "parting_Al1–H19_Å": 1.75, "bonded": "Al to 4 Al and 1 Ru; H to 1 Al (×2)"}, "top": {"eV_against_the_top_on_the_structures_mesh": 0.0, "parting_Al1–H19_Å": 2.76, "bonded": "Al to 2 Al; H to 1 Al (×2)"}, "after": {"eV_against_the_top_on_the_structures_mesh": -0.02, "parting_Al1–H19_Å": 3.36, "bonded": "Al to 2 Al; H to 1 Al (×2)"}}, "at_the_top": {"bonds_to_the_slab_Å": {"Al1–Al(s)": [2.58, 2.96], "H18–Al(s)": [1.74], "H19–Al(s)": [1.65]}, "own_bonds_Å": {"C2–C6": 1.53, "Al1–C9": 2.52, "C6–C9": 1.5, "Al1–C10": 2.51, "C9–C10": 1.41, "Al1–C12": 2.28, "C10–C12": 1.42, "Al1–C14": 2.16, "C12–C14": 1.43, "Al1–C16": 2.29, "C9–C16": 1.43, "C14–C16": 1.43, "Al1–H18": 1.82}, "bader_charge_e": -1.42, "bader_charges_e": {"Al1": 0.99, "C2": 0.03, "C6": 0.06, "C9": -0.09, "C10": -0.13, "C12": -0.24, "C14": -0.29, "C16": -0.25}, "work_function_eV": {"clean": 3.36, "with_it": 3.63}, "largest_move_of_a_slab_atom_Å": 0.28, "wavenumbers_cm-1": "48i 32 39 45 68 89 125 166 192 216 248 316 409 432 434 530 571 587 609 620 753 758 789 817 841 859 903 976 1015 1034 1039 1050 1054 1061 1190 1226 1247 1305 1320 1351 1354 1362 1395 1420 1433 1448 1482 1603 2889 2894 2933 2976 3010 3117 3125 3137 3150", "structure_Å": "Al1 0.00 0.00 2.36; C2 -2.92 3.05 3.66; H3 -3.14 4.12 3.52; H4 -3.58 2.67 4.45; H5 -3.19 2.52 2.73; C6 -1.45 2.84 4.01; H7 -1.20 3.39 4.93; H8 -0.82 3.29 3.22; C9 -1.05 1.39 4.18; C10 -1.87 0.26 4.01; H11 -2.92 0.27 3.73; C12 -1.07 -0.91 4.15; H13 -1.41 -1.94 4.07; C14 0.26 -0.50 4.45; H15 1.11 -1.15 4.65; C16 0.28 0.93 4.43; H17 1.15 1.56 4.61; H18 1.69 -0.45 1.87; H19 0.19 -2.72 1.91; Al(s) -0.62 1.16 0.14; Al(s) 1.90 -0.46 0.14; Al(s) 0.22 -2.92 0.28"}}, "notes": ["No barrier was sought between the gas and its adsorbed state.", "In RPBE the top lies below the reactants or the products, so the barrier is only the rise to the higher of those."], "run_times": ["a search for a fragment's poses with the learned potential PET-MAD (103 atoms): 1,065 s on 16 vCPUs (AMD EPYC).", "a search for a step's saddles with the learned potential PET-MAD (103 atoms): 1,571 s on 16 vCPUs (AMD EPYC).", "rev-vdW-DF2 search for a saddle and its ends in our DFT code, with the learned potential PET-MAD choosing the steps, 2 runs (103 atoms): 797 to 1,251 s each on 16 vCPUs (AMD EPYC, Intel Xeon).", "rev-vdW-DF2 relaxation of a slab in our DFT code (84 atoms): 28 s on 16 vCPUs (AMD EPYC).", "rev-vdW-DF2 single point on a slab in our DFT code, with a search for lower electronic states, 3 runs (84 to 103 atoms): 16 to 406 s each on 16 vCPUs (AMD EPYC).", "r²SCAN+rVV10 single point on a slab in our DFT code, with a search for lower electronic states, 2 runs (84 to 103 atoms): 105 to 123 s each on 16 vCPUs (AMD EPYC).", "optB88-vdW single point on a slab in our DFT code, with a search for lower electronic states, 2 runs (84 to 103 atoms): 30 to 64 s each on 16 vCPUs (AMD EPYC).", "RPBE single point on a slab in our DFT code, with a search for lower electronic states, 2 runs (84 to 103 atoms): 25 to 51 s each on 16 vCPUs (AMD EPYC).", "searches for saddles and their ends with a learned potential, and not DFT (103 atoms): 10 s on one shared H100.", "rev-vdW-DF2 force constants of an adsorbate by finite differences in our DFT code, 4 runs (103 atoms): 494 to 1,007 s each on 16 vCPUs (AMD EPYC, Intel Xeon)."]}